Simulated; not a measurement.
{"formula": "RbCoF3", "space_group": "Pm-3m", "property": "the electronic and static permittivities, Born charges and optical vibrations at Γ", "method": {"name": "the dielectric response, starting from the crystal as relaxed in r²SCANh", "program": "our DFT code", "run_in": "r²SCAN+U, with HSE06's ε∞", "as_run": ["A magnet's response isn't set up here in r²SCANh, and r²SCAN gave no gap of 0.3 eV or more, so the crystal was relaxed again in r²SCAN+U, with a U of 2.3 eV on Co. Its cell is then 1.2% larger, with the space group Imma, and its gap on the k-mesh is 3.92 eV."], "in_general": "Perturbation theory gives the electronic permittivity and, except in most magnets, the Born charges. Where it can't take the ground state's functional, another stands in. Harmonic vibrations give the ions' part. Against measurements, r²SCAN's electronic permittivity was typically 5% off (HSE06's 2%), at worst 31% high or 66% low, and the top frequency 3%. Across 120 crystals, r²SCAN's static permittivity was typically 4% off below 20, and 21% above. Our DFT code gives the electrons' response and force constants. A repeat uses VASP. Our own scripts take slopes where runs give only forces or Berry phases, impose symmetry and sum rules, find the modes, and apply Gonze and Lee's formulas.", "caveats": ["Our DFT code calculated the vibrations at Γ and the Born charges in r²SCAN+U, from the forces and the Berry phases with atoms moved, for the relaxed crystal, in its magnetic order. Perturbation theory here doesn't take that functional with spin, so the electronic permittivity is HSE06's, on the same structure. In our tests HSE06's electronic permittivity was 5% below the measured one in MnO, and 7 to 25% below PBEsol+U's in four oxides.", "Those differ slightly, which adds to the error of any difference between the runs, and can by itself fail a check."]}, "notes": ["Our DFT code calculated the vibrations at Γ and the Born charges in r²SCAN+U, from the forces and the Berry phases with atoms moved, for the relaxed crystal, in its magnetic order. Perturbation theory here doesn't take that functional with spin, so the electronic permittivity is HSE06's, on the same structure. In our tests HSE06's electronic permittivity was 5% below the measured one in MnO, and 7 to 25% below PBEsol+U's in four oxides."], "structure": {"cell": {"a": 4.106}, "sites": [["Rb", "1a", 0, 0, 0], ["Co", "1b", 0.5, 0.5, 0.5], ["F", "3c", 0, 0.5, 0.5]], "relaxed_in": "r²SCANh", "starting_structure": "a calculated one from the Materials Cloud three-dimensional crystals database, as copied in the data set Massive Atomic Diversity"}, "values": {"electronic_permittivity": "2.36 (in HSE06, on the structure from r²SCAN+U)", "static_permittivity": 6.2, "refractive_index": "1.538 (in HSE06, on the structure from r²SCAN+U)", "birefringence": "0.001 (in HSE06, on the structure from r²SCAN+U)", "lowest_optical_vibration_at_Γ_in_cm⁻¹": "104 (in r²SCAN+U)", "highest_vibration_at_Γ_without_the_longitudinal_shift_in_cm⁻¹": "500 (in r²SCAN+U)", "highest_vibration_at_Γ_with_the_longitudinal_shift_in_cm⁻¹": 500}, "notes_on_the_results": {"notes": ["A magnet's response isn't set up here in r²SCANh, and r²SCAN gave no gap of 0.3 eV or more, so the crystal was relaxed again in r²SCAN+U, with a U of 2.3 eV on Co. Its cell is then 1.2% larger, with the space group Imma, and its gap on the k-mesh is 3.92 eV.", "Electronic permittivity ε∞, with the ions held: 2.37 along a, 2.36 along b and 2.36 along c, with a mean of 2.36. Well below the gap and above the vibrations, the mean gives a refractive index of 1.538, and the birefringence is 0.001.", "Born charges in e, as means over directions, with their range over an element's sites: Rb +1.26, Co +2.30, F −1.19.", "Static permittivity, with the ions free and the cell held: 5.95 along a, 6.19 along b and 6.48 along c, with a mean of 6.21. Of the 3.84 that the ions add to the mean, 0.82 comes from the vibration at 219 cm⁻¹ (kinetic energy 65% F and 34% Co), 0.69 from that at 225 cm⁻¹ (62% F and 37% Co) and 0.62 from that at 234 cm⁻¹ (72% F and 27% Co). The lowest vibration that adds 0.1 or more is at 124 cm⁻¹ (57% Rb, 28% Co and 15% F), and adds 0.29. The polar vibrations' mean frequency, weighted by what each adds and taken over inverse squares, is 196 cm⁻¹.", "Optical vibrations at Γ, without the longitudinal shift, run from 104 to 500 cm⁻¹, and number 27. The lowest one's kinetic energy is 99% Rb, and the highest one's 100% F. With the field that a long polar wave brings, the polar vibrations reach 480 cm⁻¹ at most, so the highest frequency is still the 500 of one that isn't polar.", "For comparison, the crystal was relaxed again and calculated wholly in PBEsol, with a U of 3.32 eV on Co. Its volume there is 1.0% smaller. That gives a mean electronic permittivity of 2.68 and a static one of 7.12, with the lowest vibration at 99 cm⁻¹."]}, "run_times": {"this_calculation": ["Our DFT code, r²SCAN relaxation (10 atoms, 4×4×4 k-mesh, spin-polarised, 6 steps): 19 s on 4 vCPUs (Intel Xeon).", "Our DFT code, r²SCAN relaxation, 2 runs (10 atoms, spin-polarised): 72 s (9×9×9 k-mesh, 2 steps) and 75 s (7×7×7 k-mesh, 4 steps) on 16 vCPUs.", "Our DFT code, r²SCAN+U single point, 6 runs (10 atoms, spin-polarised): from 9 s (48 k-points, light settings) to 29 s (4×4×4 k-mesh) on 4 vCPUs (Intel Xeon), summing to 1.7 min.", "Our DFT code, r²SCAN+U search for the lowest filling of the orbitals, 3 runs (10 atoms, 16 k-points, spin-polarised, light settings): 12 to 84 s each on 4 vCPUs (Intel Xeon), summing to 2.2 min.", "Our DFT code, r²SCAN+U relaxation (10 atoms, 4×4×4 k-mesh, spin-polarised, 6 steps): 41 s on 4 vCPUs (Intel Xeon).", "Our DFT code, r²SCAN+U relaxation, 2 runs (10 atoms, spin-polarised): 8 s (4×4×4 k-mesh, 4 steps) and 13 s (300 k-points, 2 steps) on 16 vCPUs (AMD EPYC).", "Our DFT code, r²SCAN+U single point with band energies, 2 runs (10 atoms, 300 k-points, spin-polarised): 15 s (bands at 43 k-points) and 20 s (bands at 134 k-points) on 16 vCPUs (Intel Xeon).", "Our DFT code, r²SCAN+U finite-difference Γ-point phonons with their ground state (10 atoms, 4×4×4 k-mesh, spin-polarised): 7.2 min on 16 vCPUs (AMD EPYC).", "Our DFT code, r²SCAN+U single point with Berry-phase polarisation, 12 runs (10 atoms, 4×4×4 k-mesh, spin-polarised): 45 s to 2.1 min each on 4 vCPUs (Intel Xeon), summing to 17 min.", "Our DFT code, HSE06 single point (10 atoms, 16 k-points, spin-polarised): 26 s on 16 vCPUs (AMD EPYC).", "Our DFT code, HSE06 DFPT permittivity and Born charges with their ground state (10 atoms, 16 k-points, spin-polarised): 2.1 min on 16 vCPUs (Intel Xeon).", "Our DFT code, PBEsol+U single point, 4 runs (10 atoms, spin-polarised): from 6 s (48 k-points, light settings) to 14 s (4×4×4 k-mesh) on 4 vCPUs (Intel Xeon), summing to 40 s.", "Our DFT code, PBEsol+U search for the lowest filling of the orbitals, 2 runs (10 atoms, 16 k-points, spin-polarised, light settings): 3 to 41 s each on 4 vCPUs (Intel Xeon).", "Our DFT code, PBEsol+U relaxation (10 atoms, 4×4×4 k-mesh, spin-polarised, 5 steps): 18 s on 4 vCPUs (Intel Xeon).", "Our DFT code, PBEsol+U relaxation (10 atoms, 300 k-points, spin-polarised, 2 steps): 18 s on 16 vCPUs (Intel Xeon).", "Our DFT code, PBEsol+U single point with band energies, 2 runs (10 atoms, 300 k-points, spin-polarised): 7 s (bands at 43 k-points) and 8 s (bands at 134 k-points) on 16 vCPUs (AMD EPYC).", "Our DFT code, PBEsol+U single point with band energies (10 atoms, 300 k-points, bands at 15 k-points, spin-polarised): 24 s on 4 vCPUs (Intel Xeon).", "Our DFT code, PBEsol+U DFPT Γ-point phonons, permittivity and Born charges with their ground state (10 atoms, 4×4×4 k-mesh, spin-polarised): 74 s on 16 vCPUs (AMD EPYC).", "Together these used 5.6 vCPU-hours."]}}